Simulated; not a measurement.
{"material": "amorphous Al oxynitride with 39% N", "nominal_atomic_percent": {"Al": 44.34, "N": 21.71, "O": 33.95}, "how_its_cells_were_made": "The learned potential PET-MAD-S 1.6 cooled 6 melts of about 97 atoms (starting temperature 3400 to 3900 K) at 75 to 86 K/ps, with its pressure corrected to DFT's, to 45% of their starting temperature, and then to 300 K in a few ps. VASP, in r²SCAN+rVV10 without spin, then relaxed each glass's atoms and volume at 0 K. Springs kept the hot anions from pairing. So fast a quench leaves more disorder than a real glass has, and the composition may really crystallise or unmix.", "cell": "Number 4 of 6. One cell's values scatter about the glass's.", "atoms_in_the_cell": {"Al": 43, "N": 21, "O": 33}, "structure": {"method": "A learned potential's quench, last relaxed in r²SCAN+rVV10 by our DFT code.", "cubic_cell_side_angstrom": 10.213, "positions_angstrom": {"Al": [[9.25, 4.89, 8.15], [3.0, 2.89, 0.48], [6.84, 2.77, 7.31], [2.45, 7.61, 4.13], [4.05, 9.94, 5.39], [4.05, 7.62, 2.17], [4.21, 3.88, 5.57], [7.42, 6.95, 6.99], [8.62, 1.81, 5.03], [0.28, 0.01, 10.17], [6.42, 3.53, 3.01], [2.15, 4.66, 7.32], [4.05, 1.64, 7.88], [8.99, 0.23, 2.26], [1.98, 0.18, 2.92], [0.97, 10.05, 7.47], [8.09, 4.72, 5.28], [3.85, 1.82, 3.23], [6.8, 6.63, 2.06], [3.03, 8.5, 9.48], [1.89, 1.82, 5.65], [3.51, 7.05, 6.73], [8.16, 0.75, 8.31], [9.75, 5.51, 1.07], [9.84, 9.23, 4.43], [6.92, 5.68, 9.7], [6.02, 9.78, 2.73], [0.57, 3.94, 5.54], [0.23, 6.68, 6.12], [3.75, 0.42, 0.57], [0.68, 2.58, 1.4], [6.0, 2.65, 10.2], [4.1, 4.82, 2.72], [9.65, 6.6, 3.51], [2.5, 5.67, 0.04], [6.48, 0.03, 6.06], [0.84, 2.32, 8.38], [0.08, 7.5, 8.98], [7.75, 8.69, 0.17], [4.97, 4.83, 8.07], [5.45, 9.08, 8.25], [1.39, 8.3, 1.56], [6.8, 7.74, 4.64]], "N": [[2.8, 8.76, 2.82], [5.82, 7.92, 3.03], [3.05, 7.25, 0.63], [9.79, 5.33, 4.96], [4.86, 0.2, 7.03], [7.69, 1.31, 6.54], [6.66, 8.46, 6.36], [4.26, 1.96, 9.78], [9.6, 8.6, 0.05], [2.39, 1.91, 2.02], [2.05, 9.82, 0.32], [6.78, 7.2, 0.37], [2.89, 0.85, 4.5], [2.39, 3.67, 5.71], [4.67, 3.38, 3.8], [0.33, 9.61, 2.76], [0.46, 3.93, 7.52], [2.18, 1.34, 7.43], [9.25, 6.74, 7.55], [5.05, 3.15, 7.11], [9.97, 0.81, 8.56]], "O": [[0.07, 4.07, 1.86], [8.57, 7.96, 4.19], [7.05, 6.09, 5.34], [5.85, 5.16, 2.41], [8.0, 4.11, 6.98], [4.12, 7.8, 8.13], [6.59, 2.57, 1.61], [0.13, 2.3, 5.11], [3.21, 4.91, 8.73], [4.31, 5.52, 6.41], [8.5, 0.47, 3.95], [3.22, 4.48, 1.21], [0.25, 9.84, 5.93], [3.42, 6.27, 3.4], [6.39, 6.02, 8.04], [7.18, 9.55, 8.87], [1.45, 8.49, 8.26], [3.42, 8.26, 5.48], [7.17, 2.13, 8.96], [9.73, 1.29, 1.07], [1.86, 6.32, 6.74], [4.59, 9.44, 9.81], [1.4, 2.87, 9.96], [0.53, 6.77, 2.11], [5.75, 4.35, 9.68], [7.66, 3.28, 4.33], [0.76, 7.59, 4.67], [8.41, 5.94, 2.38], [4.69, 0.58, 2.12], [0.76, 5.98, 9.8], [7.45, 9.8, 1.63], [8.58, 5.03, 9.8], [5.66, 0.06, 4.46]]}}, "density": {"method": "The volume that VASP's r²SCAN+rVV10 gave after the learned potential's quench.", "known_error": "It was 4% from the measured density (root mean square) in 45 oxide glasses and dense films.", "g_per_cm3": 3.09}, "thermal_conductivity": {"method": "Calculated by the harmonic theory of Allen and Feldman, in r²SCAN+rVV10 without spin, by our plane-wave PAW DFT code. That relaxed the cell's atoms again at its volume, to 0.003 eV/Å, and found its force constants by perturbation theory, at 500 eV and Γ. They were interpolated to 4×4×4 wavevectors, with the long-ranged forces of the Born charges. A mode's diffusivity sums its couplings to the others by the heat flux, and we gave that sum's delta function a Gaussian's standard deviation of 1.7 meV, which is four spacings of the lower half of the modes. The modes have Bose–Einstein statistics, and the structure is frozen at every temperature. Anharmonicity, the long free paths of sound waves, any electrons' heat and a film's interfaces are left out.", "known_error": "It usually reads low, and it failed its check on films. For about 55 bulk oxide glasses at room temperature, it gave a median 0.8 of the measured value, and 0.65 to 1.1 for eight in ten. About a quarter of those were measured as diffusivities, which we multiplied by our own heat capacities. For 19 oxide and nitride films the median was 0.8 too, but that range was 0.5 to 1.6, and it predicted the changes between one laboratory's films no better than assuming none. In–Zn and In–Ga–Zn oxides read 0.45 to 0.75, and no oxide of Hf or Zr could be checked. Other temperatures are nearly unchecked, and the cold values can be much lower still, as Si₃N₄'s was at 100 K.", "cautions": ["Some of these results are doubtful; see the notes after them."], "at_300_k_w_per_m_k": 1.54, "along_x_y_and_z_at_300_k_w_per_m_k": [1.47, 1.56, 1.58], "by_temperature_w_per_m_k": {"100 K": 0.569, "150 K": 0.92, "200 K": 1.19, "250 K": 1.39, "300 K": 1.54, "400 K": 1.72, "500 K": 1.83, "600 K": 1.9}, "notes_on_the_results": {"cautions": ["In this cell, halving or doubling the Gaussian changes the value at 100 K by 16%."]}}, "dielectric_response": {"method": "Perturbation theory in r²SCAN+rVV10 by our DFT code, on a shifted 2×2×2 mesh, with the ions' part from the harmonic modes at Γ. One soft mode can dominate that part in a cell.", "known_error": "These weren't themselves checked against measurements. In 356 oxide cells both constants were a median 2% above those of a method in VASP, whose static constant erred by about 25% against measured oxides. That one was 1.6 to 1.8 times too high for five of nine films with much La or Zr, and only 0.4 to 0.6 of the four highest measured constants, those of Nb₂O₅, SrTa₂O₆, LaLuO₃ and a bismuth borate.", "electronic_dielectric_constant": 3.39, "static_dielectric_constant": 8.82, "mean_born_charges_e": {"Al": 2.66, "N": -2.3, "O": -2.0}}, "run_times": ["r²SCAN+rVV10 relaxation, perturbation theory with a field and Allen–Feldman sums in our DFT code (97 atoms): 281 s on 16 vCPUs (AMD EPYC)."]}